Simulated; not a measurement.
{"formula": "Y2In", "space_group": "Pnma", "property": "Bader charges", "method": {"name": "r²SCAN, with Bader's analysis of the density", "program": "our DFT code", "known_error": "In our tests on over 100 crystals, our DFT code's and VASP's mean charges of an element differed by 0.01 e in the median, and by about 0.3 e at most, in perchlorates, where our DFT code's match a calculation with all the electrons."}, "notes": ["Sites are numbered by element in the order of the structure's list, and are given only where an element's atoms differ by 0.05 e or more.", "A Bader charge is not an oxidation state: in a salt it's usually smaller, and in an alloy it also counts how the atoms share the space.", "Our own script averages the atoms' charges, and gives any maximum of the density on a bond between two like atoms of a non-metal or metalloid to those atoms.", "Electrons between the atoms, as in an electride, count as an atom's unless the density has a maximum there."], "caution": "The crystal's structure or ground state is in some doubt; see the notes after the results.", "values": {"mean_charges_e": {"Y": 1.22, "In": -2.44}, "charges_of_unlike_sites_e": {"Y1": 1.16, "Y2": 1.28}, "mean_basin_volumes_Å3": {"Y": 21.2, "In": 44.2}}, "structure": {"cell": {"a": 6.835, "b": 5.114, "c": 9.91}, "sites": [["Y", "4c", 0.0424, 0.25, 0.2043], ["Y", "4c", 0.1723, 0.25, 0.5659], ["In", "4c", 0.2095, 0.25, 0.8863]], "relaxed_in": "r²SCAN", "starting_structure": "a calculated one from the Open Quantum Materials Database"}, "ground_state": {"method": "r²SCAN", "program": "our DFT code", "energy_above_hull_meV_per_atom": 9, "magnetic_order": "ferromagnetic"}, "notes_on_the_results": {"notes": ["The remaining notes are on the crystal's structure and ground state.", "The crystal lies 9 meV per atom above another structure of this formula, a measured one (COD 1539401) in space group P6_3/mmc.", "DFT often gives a metal weak moments that the real one lacks, so this one's may not be real."]}, "run_times": {"this_property": ["Our DFT code, r²SCAN single point with Bader charges, 2 runs (12 atoms, 280 k-points, spin-polarised): 50 to 64 s each on 16 vCPUs (AMD EPYC)."]}}